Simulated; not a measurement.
{"formula": "Y3Co2Ga", "space_group": "P4/mmm", "property": "Bader charges", "method": {"name": "r²SCAN, with Bader's analysis of the density", "program": "our DFT code", "known_error": "In our tests on over 100 crystals, our DFT code's and VASP's mean charges of an element differed by 0.01 e in the median, and by about 0.3 e at most, in perchlorates, where our DFT code's match a calculation with all the electrons."}, "notes": ["A Bader charge is not an oxidation state: in a salt it's usually smaller, and in an alloy it also counts how the atoms share the space.", "Our own script averages the atoms' charges, and gives any maximum of the density on a bond between two like atoms of a non-metal or metalloid to those atoms.", "Electrons between the atoms, as in an electride, count as an atom's unless the density has a maximum there.", "The remaining notes are on the crystal's structure and ground state.", "r²SCAN puts the magnetic metals Cr, Fe and Co too low in energy beside many of their compounds, so one that has been made can seem unstable, most of all where that element is among its competing phases.", "r²SCAN can give a metal moments that are too large, or that the real one lacks, and can choose the wrong order."], "caution": "The crystal's structure or ground state is in some doubt; see the notes after the results.", "structure": {"cell": {"a": 3.457, "c": 10.428}, "sites": [["Y", "1a", 0, 0, 0], ["Y", "2g", 0, 0, 0.3196], ["Co", "2h", 0.5, 0.5, 0.1662], ["Ga", "1d", 0.5, 0.5, 0.5]], "relaxed_in": "r²SCAN", "starting_structure": "a guess, made by putting other elements into a known structure and scaling its cell"}, "values": {"mean_charges_e": {"Y": 1.46, "Co": -1.49, "Ga": -1.39}, "mean_basin_volumes_Å3": {"Y": 16.3, "Co": 24.2, "Ga": 27.5}}, "ground_state": {"method": "r²SCAN", "program": "our DFT code", "energy_above_hull_meV_per_atom": 37, "magnetic_order": "antiferromagnetic"}, "notes_on_the_results": {"notes": ["The remaining notes are on the crystal's structure and ground state.", "The crystal's relaxation moved far from the starting structure."]}, "run_times": {"this_property": ["Our DFT code, r²SCAN single point with Bader charges (12 atoms, 392 k-points, spin-polarised): 33 s on 16 vCPUs (AMD EPYC)."]}}